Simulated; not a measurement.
{"series": "Knocking atoms off bare Mo(110), then modified (added S: 6 in the cell, or 7.2 per nm²), along the normal", "what_changes": "the kicked atoms", "about": "These values are gathered from the members' own records, and the series may have further members that aren't given here. A pair of members is compared in the methods that have both. The methods disagree on it if two put it in opposite orders, each by more than any stated margin, and it's otherwise too close to tell if one is within that margin. Signs are counted likewise. A percentage is null where the mean size is within the margin. Agreement between methods doesn't show that they're right.", "quantities": [{"quantity": "the least kick that takes it off, in eV", "methods_and_checks": ["Molecular dynamics in r²SCAN in VASP, on few k-points, with each threshold found to within 3%. Where surfaces are compared, each has one site, chosen for its few bonds to the host, and beside a foreign atom if any is. It needn't be the easiest site. A group's atoms all get the same velocity, and the threshold for a recoil of just one of them could be quite different. A sample was searched again in other functionals. Three thresholds in r²SCAN were checked against electron-beam damage. A threshold's largest part is the energy to free an atom, which was checked by 24 elements' cohesive energies, without zero-point or spin–orbit terms. In r²SCAN those are a mean of 0.36 eV (6%) off, and the differences between elements 0.51 eV (25%), of which 94% have the right sign. The three thresholds meet the marks that were set beforehand, but those differences miss theirs, of 20%, so a comparison between elemental solids is rough."], "members": [{"member": "MoS from atom 36, with 14 bonds to Mo and S", "r²SCAN": 11.1}, {"member": "S from atom 43, with 4 bonds to Mo", "r²SCAN": 6.18}]}, {"quantity": "the frozen removal energy, in eV", "methods_and_checks": ["In VASP, on few k-points. The energy to take the kicked atoms far away with every atom frozen, theirs and the slab's, as single points on the r²SCAN structure. The slab and the free atoms are each neutral, and each the lowest that a few starting spins led to. The other methods start from r²SCAN's electronic states, and only rVV10 has long-range dispersion. Nothing relaxes, so it's more than a desorption energy. It can't be measured."], "members": [{"member": "MoS from atom 36, with 14 bonds to Mo and S", "r²SCAN": 10.22, "r²SCAN+rVV10": 10.83, "PBEsol": 11.78, "RPBE": 9.18}, {"member": "S from atom 43, with 4 bonds to Mo", "r²SCAN": 5.92, "r²SCAN+rVV10": 6.14, "PBEsol": 6.44, "RPBE": 5.33}], "agreement": {"margin": 0.1, "all methods": {"on_each_member's_sign": {"agree": 2, "disagree": 0}, "on_each_pair's_order": {"agree": 1, "disagree": 0}}, "r²SCAN+rVV10 against r²SCAN": {"on_each_member's_sign": {"agree": 2, "disagree": 0}, "on_each_pair's_order": {"agree": 1, "disagree": 0}, "mean_difference": 0.415, "mean_absolute_difference_as_percent_of_the_mean_size": 5.1, "mean_absolute_difference_in_changes_between_members_as_percent_of_their_mean_size": 9.1}, "PBEsol against r²SCAN": {"on_each_member's_sign": {"agree": 2, "disagree": 0}, "on_each_pair's_order": {"agree": 1, "disagree": 0}, "mean_difference": 1.04, "mean_absolute_difference_as_percent_of_the_mean_size": 12.9, "mean_absolute_difference_in_changes_between_members_as_percent_of_their_mean_size": 24.2}, "RPBE against r²SCAN": {"on_each_member's_sign": {"agree": 2, "disagree": 0}, "on_each_pair's_order": {"agree": 1, "disagree": 0}, "mean_difference": -0.815, "mean_absolute_difference_as_percent_of_the_mean_size": 10.1, "mean_absolute_difference_in_changes_between_members_as_percent_of_their_mean_size": 10.5}}}]}